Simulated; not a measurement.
{"formula": "Cs2CaYbP2", "space_group": "P-4m2", "property": "electric field gradients and quadrupole couplings", "method": {"name": "r²SCAN+rVV10", "program": "dft", "known_error": "In our tests on 74 crystals, 83 quadrupole couplings of various elements lay typically 10% from the measured ones, and within 25% four times in five, though small ones can be far off."}, "notes": ["The gradients are for atoms at rest. Vzz is the tensor's principal value of largest size. A coupling is the size of eQVzz/h, for the isotope's tabulated quadrupole moment Q (Stone, IAEA, INDC(NDS)-0833, 2021).", "Spin–orbit coupling is left out, which can move the gradients at and beside Yb. In our tests it moved some heavy elements' by next to nothing, and Bi's in Bi₂Se₃ by over half.", "The remaining notes are on the crystal's structure and ground state.", "r²SCAN binds trivalent Yb too weakly, by about 0.6 eV for each Yb atom beyond its usual error, and divalent YbCl₂ by 0.4, in our tests against measurement."], "caution": "Some of these results are doubtful; see the notes after them.", "values": {"sites": {"Cs": {"Vzz_1e21_V_per_m2": -3.71, "asymmetry": 0.09, "isotope": "133Cs", "quadrupole_coupling_size_MHz": 0.307, "highest_NQR_line_MHz": 0.066}, "Ca": {"Vzz_1e21_V_per_m2": 2.73, "asymmetry": 0.0, "Vzz_axis": "along c", "isotope": "43Ca", "quadrupole_coupling_size_MHz": 2.7, "highest_NQR_line_MHz": 0.578}, "Yb": {"Vzz_1e21_V_per_m2": null}, "P": {"Vzz_1e21_V_per_m2": 1.32, "asymmetry": 0.13}}}, "structure": {"cell": {"a": 5.018, "c": 8.023}, "sites": [["Cs", "2g", 0, 0.5, 0.3772], ["Ca", "1a", 0, 0, 0], ["Yb", "1b", 0.5, 0.5, 0], ["P", "2g", 0, 0.5, 0.8286]], "relaxed_in": "r²SCAN+rVV10", "starting_structure": "a calculated one from the Open Quantum Materials Database"}, "ground_state": {"method": "r²SCAN+rVV10", "program": "dft", "energy_above_hull_meV_per_atom": 17, "magnetic_order": "none"}, "notes_on_the_results": {"notes": ["In 10²¹ V/m², Vzz comes out as +14.5 (asymmetry 0.00) at Yb. That isn't given as a value, since the f shell may be partly filled, and this calculation can't be relied on for which of its orbitals are filled.", "At Cs and P, a coarser mesh of k-points may change the gradient by up to a quarter, or by 0.04 × 10²¹ V/m² where it is small.", "The remaining notes are on the crystal's structure and ground state.", "r²SCAN puts ytterbium's filled 4f states too high, which often closes a gap. In that functional the crystal's electrons nearly fill whole bands, so the real one may well be a semiconductor.", "Spin–orbit coupling takes the ground state's density of states at the Fermi level from 0.34 to 0.00 per eV per atom."]}, "run_times": {"this_property": ["r²SCAN+rVV10 single point with electric field gradients (6 atoms, 1,960 k-points): 19 s on 16 vCPUs (AMD EPYC).", "r²SCAN+rVV10 single point with electric field gradients (6 atoms, 968 k-points): 69 s on 4 vCPUs (Intel Xeon).", "Together these used 9.7 vCPU-minutes."]}}